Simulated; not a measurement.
{"formula": "K2Ag2MgBr6", "space_group": "C2/m", "property": "band gap", "method": {"name": "HSE06, without phonons or spin–orbit coupling, but for the values that name the coupling", "program": "dft", "known_error": "In our tests on 80 compounds of Cu or Ag, HSE06 missed the measured gap by 0.35 eV on average, and was usually too narrow."}, "structure": {"cell": {"a": 14.208, "b": 7.466, "c": 7.232, "beta": 120.83}, "sites": [["K", "4i", 0.2484, 0, 0.6884], ["Ag", "4i", 0.4208, 0, 0.2799], ["Mg", "2a", 0, 0, 0], ["Br", "4i", 0.2112, 0, 0.0931], ["Br", "8j", 0.0592, 0.2465, 0.3052]], "relaxed_in": "r²SCAN+rVV10", "starting_structure": "a calculated one from the Alexandria database"}, "values": {"band_gap_eV": 3.34, "gap_type": "direct", "valence_top_at": "Γ", "conduction_bottom_at": "Γ", "least_direct_gap_eV": 3.34, "band_gap_with_spin_orbit_eV": 3.32}, "ground_state": {"method": "r²SCAN+rVV10", "program": "dft", "energy_above_hull_meV_per_atom": 80, "band_gap_eV": 2.64, "magnetic_order": "none"}, "notes_on_the_results": {"notes": ["The gap with spin–orbit coupling is HSE06's, less the 0.02 eV that the coupling takes from the gap in r²SCAN on this structure."]}, "run_times": {"this_property": ["HSE06 single point with band energies (11 atoms, 30 k-points, bands at 4 k-points): 20 s on 16 vCPUs (Intel Xeon).", "r²SCAN single point, 2 runs (11 atoms): 6 s (30 k-points) and 16 s (120 k-points) on 4 vCPUs (Intel Xeon).", "r²SCAN single point with band energies (11 atoms, 30 k-points, bands at 84 k-points): 12 s on 16 vCPUs (Intel Xeon).", "r²SCAN single point with band energies (11 atoms, 30 k-points, bands at 5 k-points): 8 s on 4 vCPUs (Intel Xeon).", "r²SCAN+SOC single point with band energies (11 atoms, 30 k-points, with a search for the band edges over many further k-points): 12 s on 16 vCPUs (Intel Xeon).", "Together these used 14 vCPU-minutes.", "Of these, the runs added for a study of the band edges with spin–orbit coupling (methods run: r²SCAN, r²SCAN+SOC) used 8.4 vCPU-minutes.", "A calculation may also rest on runs that weren't added for it."]}}